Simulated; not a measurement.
{"formula": "CaCu2Sn2", "space_group": "C2/m", "property": "orbital make-up of the electronic states", "method": {"name": "r²SCAN, with Löwdin's projections of the states", "program": "our DFT code", "known_error": "In our tests on 61 crystals, our DFT code and VASP agreed within 0.05 eV on a centre and 1 point on a share nine times in ten, but another choice of orbitals often changes a share by 10 to 60% of itself, and typically moves a centre by 0.1 eV, or by 0.3 for an early metal's d and 0.7 for a metal's p."}, "notes": ["Our DFT code projects the states on free atoms' orbitals, made orthogonal by Löwdin's method, and our own script averages over energy, so counts and shares are approximate.", "A shell's centre is the mean energy of the middle 80% of its filled states, over all its element's atoms, and its marks are the means around their 10% and 90% points. Its count includes its share of the bonds, so a formally empty shell has one too.", "Energies are from the Fermi level, and states are counted down to −12 eV, or −17 for Sn 5s and Sn 5p. A shell may have gaps between its marks, so its centre is a mean and needn't be a level. Weight in a distant band can pull a mark far out, and the centre too.", "Densities of states are of both spins, and are converged to about 5%, except beside narrow peaks and in dips. Those at the Fermi level are averaged over about 0.1 eV, so beside a steep edge they take in its tail.", "The rest of the states lies in shells that aren't named, such as most elements' outer s, or in no orbital, as between the atoms. Most metals' empty p shells aren't projected on, so their neighbours' counts and shares take in part of that weight.", "The empty d shell of Ca is projected on for the shares, and not for the counts.", "The d shell of Ca is wide enough to take in part of the neighbours' states, so its weight at the Fermi level can be too high.", "These states are calculated without spin–orbit coupling, which would split Sn 5p."], "caution": "The crystal's structure or ground state is in some doubt; see the notes after the results.", "values": {"filled_shells": {"Cu 3d": {"electrons_per_atom": 9.8, "centre_eV": -3.28, "lower_mark_eV": -4.1, "upper_mark_eV": -2.3}, "Sn 5s": {"electrons_per_atom": 1.6, "centre_eV": -7.4, "lower_mark_eV": -9.7, "upper_mark_eV": -2.2}, "Sn 5p": {"electrons_per_atom": 3.3, "centre_eV": -2.79, "lower_mark_eV": -6.1, "upper_mark_eV": -0.5}}, "states_at_the_fermi_level_per_eV_per_atom": 0.34, "mean_states_per_eV_per_atom_in_ranges_from_the_fermi_level": {"−1.5 to 0 eV": 0.46, "−0.3 to 0 eV": 0.38, "0 to 0.3 eV": 0.3, "0 to 1.5 eV": 0.23}, "shares_at_the_fermi_level_percent": {"Sn 5p": 53, "Ca 3d": 18, "Cu 3d": 11, "Sn 5s": 5, "the rest": 13}, "states_at_the_fermi_level_per_eV_per_atom_of_its_element": {"Ca 3d": 0.3, "Cu 3d": 0.093, "Sn 5s": 0.043, "Sn 5p": 0.45}}, "structure": {"cell": {"a": 10.953, "b": 4.209, "c": 4.816, "beta": 108.06}, "sites": [["Ca", "2a", 0, 0, 0], ["Cu", "4i", 0.2609, 0, 0.8655], ["Sn", "4i", 0.3567, 0, 0.4318]], "relaxed_in": "r²SCAN", "starting_structure": "a calculated one from the Materials Project"}, "ground_state": {"method": "r²SCAN", "program": "our DFT code", "energy_above_hull_meV_per_atom": 0, "magnetic_order": "none"}, "notes_on_the_results": {"notes": ["Within 1.5 eV of the Fermi level the density of states, per eV and atom and averaged over about 0.1 eV, is highest (0.53) at −0.80 eV. Within 1.5 eV of the Fermi level it is lowest (0.19) at +1.40 eV.", "The remaining notes are on the crystal's structure and ground state.", "Learned potentials relaxed some other structures of this formula and put them higher, and DFT didn't calculate them, so one may still be lower."]}, "run_times": {"this_property": ["Our DFT code, r²SCAN single point with density of states, 2 runs (5 atoms, 648 k-points, 4,046-point k-mesh for the density of states): 16 to 17 s each on 16 vCPUs (AMD EPYC).", "Of these, the runs added for the analysis of the shells used 4.5 vCPU-minutes.", "Of these, the runs added for the analysis of the Fermi level used 4.3 vCPU-minutes."]}}